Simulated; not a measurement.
{"formula": "Ba2AuIn7", "space_group": "P-4m2", "property": "Mössbauer parameters", "of": {"nucleus": "197Au"}, "method": {"name": "r²SCAN", "program": "dft", "known_error": "Those of linear gold(I) were 11 to 38% too small, and those of square-planar gold(III) up to 1.9 mm/s off, most of all where the measured one is near zero."}, "notes": ["Spin–orbit coupling is left out, which can move the gradients at and beside Au and In. In our tests it moved some heavy elements' by next to nothing, and Bi's in Bi₂Se₃ by over half.", "The line was fitted to shifts from −1.47 to +2.45 mm/s, so one outside that range may be further off."], "values": {"sites": {"Au": {"isomer_shift_mm_per_s": null, "quadrupole_splitting_mm_per_s": -0.98, "Vzz_1e21_V_per_m2": -9.23, "asymmetry": 0, "Vzz_axis": "along c"}}}, "structure": {"cell": {"a": 4.935, "c": 11.973}, "sites": [["Ba", "2g", 0, 0.5, 0.2415], ["Au", "1a", 0, 0, 0], ["In", "1b", 0.5, 0.5, 0], ["In", "1c", 0.5, 0.5, 0.5], ["In", "1d", 0, 0, 0.5], ["In", "2g", 0, 0.5, 0.6386], ["In", "2g", 0, 0.5, 0.8774]], "relaxed_in": "r²SCAN", "starting_structure": "a calculated one from the Alexandria database"}, "ground_state": {"method": "r²SCAN", "program": "dft", "energy_above_hull_meV_per_atom": 35, "magnetic_order": "none"}, "notes_on_the_results": {"notes": ["The parameters are for atoms at rest. Velocities are for the γ ray of 77.3 keV. The splitting has the sign of eQVzz, for the ground level's tabulated quadrupole moment Q of +547 mb (Stone, IAEA, INDC(NDS)-0833, 2021).", "At Au the isomer shift comes out as +2.89 mm/s.", "By Löwdin's projections in the DFT code, Au's d orbitals hold 9.68 electrons, and dxy + dx²−y² − (dxz + dyz)/2 − dz² is 0.00, with z along the axis of Vzz. These counts move charge from anions to cations, so they compare only between sites with like neighbours, and to about 0.03 electron. A positive imbalance makes Vzz more positive, but uneven p orbitals, which aren't counted, often outweigh it.", "The isomer shift is against a source in Pt, from the density at the nucleus by a straight line that is fitted to the measured shifts of 12 sites. It misses those by nearly a fifth of their range, so the shift isn't given as a value.", "The remaining notes are on the crystal's structure and ground state.", "Another structure of this formula, one built by analogy with a form of Ca₂AuGa₇, in space group P4mm, lies 34 meV per atom below the crystal."]}, "run_times": {"this_property": ["r²SCAN single point with electric field gradients (10 atoms, 1,352 k-points): 50 s on 4 vCPUs (Intel Xeon).", "r²SCAN single point with electric field gradients on a coarser k-mesh as a check (10 atoms, 648 k-points): 87 s on 4 vCPUs (Intel Xeon).", "r²SCAN single point (10 atoms, 294 k-points): 45 s on 4 vCPUs (AMD EPYC).", "Together these used 12 vCPU-minutes."]}}